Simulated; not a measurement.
{"material": "amorphous In₈₅Si₁₅ oxide", "nominal_atomic_percent": {"In": 33.01, "O": 61.17, "Si": 5.83}, "how_its_cells_were_made": "The learned potential PET-MAD-S 1.6 cooled 6 melts of about 103 atoms (starting temperature 3100 to 3600 K) at 68 to 79 K/ps, with its pressure corrected to DFT's, to 45% of their starting temperature, and then to 300 K in a few ps. VASP, in r²SCAN+rVV10 without spin, then relaxed each glass's atoms and volume at 0 K. Springs kept the hot anions from pairing. So fast a quench leaves more disorder than a real glass has, and the composition may really crystallise or unmix.", "cell": "Number 1 of 6. One cell's values scatter about the glass's.", "atoms_in_the_cell": {"In": 34, "O": 63, "Si": 6}, "structure": {"method": "A learned potential's quench, last relaxed in r²SCAN+rVV10 by our DFT code.", "cubic_cell_side_angstrom": 11.186, "positions_angstrom": {"In": [[4.38, 2.38, 3.13], [9.37, 0.11, 9.35], [3.05, 7.49, 10.14], [6.39, 9.77, 9.4], [6.43, 4.24, 1.2], [8.12, 9.56, 6.61], [7.81, 4.41, 9.08], [2.73, 10.62, 8.7], [4.86, 10.02, 6.41], [5.85, 1.58, 8.19], [3.28, 2.22, 5.98], [3.88, 10.57, 0.67], [2.84, 4.85, 1.09], [10.29, 8.46, 4.29], [0.01, 5.39, 9.12], [0.91, 9.52, 1.03], [8.97, 9.44, 1.38], [3.07, 4.18, 8.74], [0.66, 5.05, 6.05], [6.13, 4.29, 6.22], [1.59, 8.05, 6.95], [0.26, 11.09, 6.56], [9.57, 0.37, 3.78], [10.65, 8.36, 9.32], [5.74, 7.6, 0.74], [8.8, 6.11, 6.65], [9.26, 2.65, 6.61], [0.68, 2.77, 3.81], [2.0, 10.69, 4.01], [7.27, 6.87, 3.9], [8.81, 6.47, 0.77], [6.73, 0.72, 1.41], [3.6, 5.48, 4.76], [5.25, 7.07, 7.92]], "O": [[1.25, 7.22, 9.07], [4.6, 4.08, 2.0], [10.49, 3.65, 5.26], [4.74, 3.63, 4.79], [4.05, 9.92, 4.47], [0.29, 0.88, 4.61], [3.48, 8.76, 7.55], [2.07, 3.78, 5.1], [7.7, 5.15, 5.09], [8.92, 0.82, 0.08], [3.86, 6.61, 0.64], [10.1, 5.16, 1.68], [4.58, 1.51, 1.17], [9.77, 6.58, 10.04], [0.75, 9.81, 8.21], [7.46, 5.08, 10.89], [8.11, 1.49, 5.12], [0.97, 4.93, 11.01], [8.04, 10.81, 2.55], [7.44, 0.22, 8.54], [3.93, 5.95, 9.04], [8.5, 7.8, 5.43], [3.3, 0.87, 10.25], [10.71, 9.89, 2.7], [5.17, 7.43, 3.99], [6.34, 8.8, 7.42], [5.91, 10.63, 0.05], [1.04, 7.5, 1.47], [10.77, 6.7, 7.05], [1.03, 9.4, 5.37], [4.97, 5.96, 6.21], [2.51, 9.47, 10.63], [5.66, 2.41, 10.15], [1.11, 3.56, 1.92], [5.45, 1.21, 6.0], [10.2, 1.16, 7.74], [2.25, 6.35, 6.07], [1.2, 4.15, 7.98], [6.73, 10.38, 5.23], [4.8, 10.94, 8.32], [6.05, 1.17, 3.44], [9.04, 9.37, 8.5], [2.24, 10.78, 1.95], [3.31, 3.44, 10.73], [10.08, 1.88, 2.39], [7.7, 8.28, 0.17], [10.22, 3.12, 0.1], [2.46, 5.71, 2.99], [2.81, 1.47, 4.02], [7.28, 3.04, 7.52], [9.55, 4.39, 7.96], [2.64, 8.23, 3.39], [4.36, 3.08, 7.58], [2.33, 0.57, 6.9], [7.74, 2.62, 1.39], [9.7, 10.24, 5.47], [0.37, 6.87, 4.04], [6.82, 6.16, 1.96], [10.44, 9.71, 10.95], [4.79, 9.09, 1.99], [5.19, 8.14, 9.93], [7.09, 5.92, 7.88], [8.89, 7.74, 2.71]], "Si": [[4.21, 2.08, 10.82], [9.29, 2.12, 1.01], [6.62, 0.8, 4.92], [11.16, 4.23, 0.92], [4.23, 8.63, 3.46], [1.55, 7.07, 2.94]]}}, "density": {"method": "The volume that VASP's r²SCAN+rVV10 gave after the learned potential's quench.", "known_error": "It was 4% from the measured density (root mean square) in 45 oxide glasses and dense films.", "g_per_cm3": 6.03}, "thermal_conductivity": {"method": "Calculated by the harmonic theory of Allen and Feldman, in r²SCAN+rVV10 without spin, by our plane-wave PAW DFT code. That relaxed the cell's atoms again at its volume, to 0.003 eV/Å, and found its force constants by perturbation theory, at 500 eV and Γ. They were interpolated to 4×4×4 wavevectors, with the long-ranged forces of the Born charges. A mode's diffusivity sums its couplings to the others by the heat flux, and we gave that sum's delta function a Gaussian's standard deviation of 1 meV, which is four spacings of the lower half of the modes. The modes have Bose–Einstein statistics, and the structure is frozen at every temperature. Anharmonicity, the long free paths of sound waves, any electrons' heat and a film's interfaces are left out.", "known_error": "It usually reads low, and it failed its check on films. For about 55 bulk oxide glasses at room temperature, it gave a median 0.8 of the measured value, and 0.65 to 1.1 for eight in ten. About a quarter of those were measured as diffusivities, which we multiplied by our own heat capacities. For 19 oxide and nitride films the median was 0.8 too, but that range was 0.5 to 1.6, and it predicted the changes between one laboratory's films no better than assuming none. In–Zn and In–Ga–Zn oxides read 0.45 to 0.75, and no oxide of Hf or Zr could be checked. Other temperatures are nearly unchecked, and the cold values can be much lower still, as Si₃N₄'s was at 100 K.", "at_300_k_w_per_m_k": 0.697, "along_x_y_and_z_at_300_k_w_per_m_k": [0.726, 0.652, 0.711], "by_temperature_w_per_m_k": {"100 K": 0.412, "150 K": 0.528, "200 K": 0.607, "250 K": 0.66, "300 K": 0.697, "400 K": 0.741, "500 K": 0.766, "600 K": 0.78}}, "dielectric_response": {"method": "Perturbation theory in r²SCAN+rVV10 by our DFT code, on a shifted 2×2×2 mesh, with the ions' part from the harmonic modes at Γ. One soft mode can dominate that part in a cell.", "known_error": "These weren't themselves checked against measurements. In 356 oxide cells both constants were a median 2% above those of a method in VASP, whose static constant erred by about 25% against measured oxides. That one was 1.6 to 1.8 times too high for five of nine films with much La or Zr, and only 0.4 to 0.6 of the four highest measured constants, those of Nb₂O₅, SrTa₂O₆, LaLuO₃ and a bismuth borate.", "electronic_dielectric_constant": 3.98, "static_dielectric_constant": 15.5, "mean_born_charges_e": {"In": 3.21, "O": -2.04, "Si": 3.26}}, "run_times": ["r²SCAN+rVV10 relaxation, perturbation theory with a field and Allen–Feldman sums in our DFT code (103 atoms): 806 s on 16 vCPUs (AMD EPYC)."]}